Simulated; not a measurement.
{"formula": "Y2Ni6Ga", "space_group": "C2/m", "property": "plasma frequency and Fermi velocity", "method": {"name": "r²SCAN", "program": "The DFT code and BoltzTraP2 26.3.1", "known_error": "In our tests on 28 metals, its plasma frequencies missed the measured ones by 13% in the median and were mostly too high, most of all in the magnets Fe and FeSn, at 1.7 and 2.6 times the measured."}, "notes": ["BoltzTraP2 interpolated the bands from 447 irreducible k-points. The sums over the Fermi surface are at 300 K, without spin–orbit coupling. The plasma frequency is Drude's, unscreened. All electrons are taken to have one mean free path λ, which isn't calculated. Correlations that make electrons heavier are left out."], "values": {"plasma_frequency_eV": 2.98, "rms_fermi_velocity_1e5_m_per_s": 3.06, "resistivity_times_mean_free_path_1e-16_ohm_m2": 18.0, "lowest_plasma_frequency_eV": 2.63, "highest_plasma_frequency_eV": 3.45, "resistivity_times_mean_free_path_along_best_axis_1e-16_ohm_m2": 13.9, "resistivity_times_mean_free_path_along_worst_axis_1e-16_ohm_m2": 22.4}, "structure": {"cell": {"a": 8.915, "b": 5.21, "c": 5.756, "beta": 103.62}, "sites": [["Y", "4i", 0.3573, 0, 0.1625], ["Ni", "4i", 0.1166, 0, 0.6672], ["Ni", "8j", 0.138, 0.2627, 0.3336], ["Ga", "2a", 0, 0, 0]], "relaxed_in": "r²SCAN", "starting_structure": "a calculated one from the Alexandria database"}, "ground_state": {"method": "r²SCAN", "program": "dft", "energy_above_hull_meV_per_atom": 59, "magnetic_order": "none"}, "notes_on_the_results": {"notes": ["The plasma frequency is 3.45 eV at 14° from the normal to the ab plane, 2.79 at 14° from a and 2.63 along b, with a root mean square of 2.98. On their own k-mesh, these sums have 0.52 states per eV and atom at the Fermi level.", "The resistivity times λ is 13.9 × 10⁻¹⁶ Ω m² at 13° from the normal to the ab plane, 20.1 at 13° from a and 22.4 along b, with a harmonic mean of 18.0."]}, "run_times": {"this_property": ["r²SCAN single point with band energies, 3 runs (9 atoms, 384 k-points): from 8 s (bands at 160 k-points) to 17 s (bands at 320 k-points) on 16 vCPUs (AMD EPYC), summing to 42 s.", "BoltzTraP2, band interpolation and Boltzmann transport, 2 runs (9 atoms): 4 s (7 bands, 160 irreducible k-points) and 5 s (8 bands, 447 irreducible k-points) on 4 vCPUs (AMD EPYC).", "Together these used 12 vCPU-minutes."]}}